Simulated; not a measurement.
{"property": "adsorption energy", "adsorbate": "tBuNH2", "adsorbate_name": "tert-butylamine", "adsorbate_formula": "C4H11N", "surface": "amorphous SiO₂ with 4.1 OH per nm²", "series": ["Adsorption of ammonia and the primary amines, RNH2, on amorphous SiO₂ with 4.1 OH per nm², changing the group R", "Adsorption of tBuNH2 on hydroxylated amorphous oxides, changing the oxide", "Adsorption of tBuNH2 on hydroxylated SiO₂, changing its form and face", "Adsorption of tBuNH2 on the metals, nitrides and oxides that meet in selective deposition, changing the surface"], "definition": "The energy of the slab with one adsorbate, less those of the relaxed clean slab and the free adsorbate, so that a negative one means binding. It has no zero-point, thermal or spin–orbit term.", "method": "Plane-wave PAW DFT, with a dipole correction and Gaussian smearing of 0.01 eV, extrapolated to none. r²SCAN+rVV10 relaxed the slabs at a cutoff of 570 eV with the Γ point. rev-vdW-DF2, RPBE-D3, HSE06-D3 and ωB97M-V are self-consistent single points on those structures, at 510 eV (570 for ωB97M-V). D3 is the dftd3 library's, with zero damping for RPBE and Becke–Johnson damping for HSE06. The free adsorbate is in a box, at Γ, relaxed from a conformer that the learned potential OrbMol chose. The DFT code's cutoffs are the middle of a smooth edge, and its single points have its search for lower electronic states. The slab's runs have no spin, and that with the adsorbate was tested for a magnetic state.", "slab": "The slab was cut from a glass that the learned potential PET-MAD-S 1.6 quenched from the melt, and that r²SCAN+rVV10 relaxed to zero stress. Its lower part is held, and the cut bonds there are capped with H or OH. That potential chose which silanols to condense, and annealed the top, and r²SCAN+rVV10 then chose among several forms. Its cell has 60 O, 29 Si and 12 H, and one adsorbate on one side, which is 0.69 per nm².", "search": "The learned potential PET-MAD with D3 and another learned potential proposed poses from 240 starts and 48 further moves. DFT took a few steps in 10 trials, and went on to relax 5. The search was for the whole molecule, and didn't look for its reactions, whose products may lie much lower. Starts were put in contact, so a barrier may lie between the gas and a structure here.", "known_errors": "Against 14 measured energies of small molecules on hydroxylated silica, r²SCAN+rVV10 failed our check. It missed them by 0.51 eV on average (95% of their mean), mostly binding too strongly, and changes between like cases by 0.30 eV (326%). The other methods' errors in the energies were 83% in rev-vdW-DF2, 78% in RPBE-D3, 101% in HSE06-D3 and 93% in ωB97M-V. All but one of those cases set a powder against the best site of a small patch of glass, which has deep hollows and strained Si. They leave out additions across a Si–O bond, by a rule made after the first results. On quartz, the one crystal, r²SCAN+rVV10's error was 5%. In 76 adsorptions of molecules on silicon and, less often, its oxide and nitride, mostly weak ones, the mean differences from our values corrected to CCSD(T) were 8% (0.05 eV) for r²SCAN+rVV10, 10% for rev-vdW-DF2, 12% for ωB97M-V, 15% for RPBE-D3 and 17% for HSE06-D3. In 70 random cases, two searches that were at least as thorough as this one differed by over 0.05 eV in five (by up to 1.2 eV, or about 50%), and in a sixth only one of them found a minimum with the molecule whole. So a lower structure is missed in a few per cent or more. In 25 cases, 1.3 to 2 times the area moved the energy by 0.02 eV on average (1%), and 0.19 at most. In 27 cases on nine crystalline faces, a slab half as thick again moved it by 0.01 eV on average (1%) and 0.08 at most, but on rutile TiO₂(110) the thickness moved it by up to 0.3 eV (12%). ", "notes": ["This is one patch of 1.5 nm² of one glass, whose sites differ from each other and from other patches'. It has strained small rings, and hollows about 5 Å deep.", "The energies here count from a higher, metastable form."], "adsorption_energy_eV": {"r²SCAN+rVV10": -1.24, "rev-vdW-DF2": -1.22, "RPBE-D3": -1.22, "HSE06-D3": -1.27, "ωB97M-V": -1.15}, "agreement": "The 5 functionals agree on the sign. They span 0.12 eV, or 10% of r²SCAN+rVV10's value.", "lower_product_from_another_start": {"about": "So in r²SCAN+rVV10 the whole adsorbate is at best metastable. The barrier to this wasn't calculated and may be high, and other products may lie lower.", "binding": "It has become C4H12N (with H from the slab, with no bond to the surface). Within the slab 1 O–H bond opened.", "energy_from_the_same_zero_eV": {"r²SCAN+rVV10": -1.33, "rev-vdW-DF2": -1.32, "RPBE-D3": -1.29, "HSE06-D3": -1.36, "ωB97M-V": -1.24}}, "log10_of_the_desorption_rate_per_s": {"about": "Only an estimate, which takes the binding energy for the barrier. Its prefactor of 1e16 per second is assumed, and could be off by two or three powers of ten. Each 0.1 eV of error in the energy is about another, and r²SCAN+rVV10 mostly binds too strongly, so the true rate is probably higher, and may lie outside the range. A reaction may come first.", "150 °C": {"r²SCAN+rVV10": 1, "range_over_the_functionals": [1, 2]}, "300 °C": {"r²SCAN+rVV10": 5, "range_over_the_functionals": [5, 6]}}, "in_r²SCAN+rVV10": {"geometry": {"about": "A bond here is a distance within 0.4 Å of the sum of two covalent radii, or 0.3 Å with H.", "binding": "No atom of it is within bonding distance of the surface. It donates 2 hydrogen bonds and accepts 1 hydrogen bond.", "hydrogen_bonds_ang": [{"surface O–H···N": 1.45}, {"adsorbate N–H···O": 2.05}, {"adsorbate N–H···O": 2.27}], "height_of_its_lowest_N_over_the_outermost_O_ang": -0.63, "its_most_changed_bonds_free_and_adsorbed_ang": {"C–N": [[1.473, 1.491]]}, "largest_move_in_the_slab_but_for_H_ang": {"O": 0.17}, "shortest_distance_to_its_periodic_images_ang": 7.78}, "parts_of_the_energy_eV": {"straining_the_slab": 0.48, "straining_the_adsorbate": 0.02, "joining_the_two_in_those_shapes": -1.74}, "rVV10's_term_within_the_whole_eV": -0.33, "bader_charges_e": {"net_on_the_adsorbate's_atoms": 0.14, "at_its_closest_bonds_before_and_after": {"surface H (which had bonds to 1 O)": [0.62, 0.62], "adsorbate N (which had bonds to 1 C and 2 H)": [-1.03, -1.09], "surface O (which had bonds to 1 H and 1 Si)": [-1.44, -1.44], "adsorbate H (which had bonds to 1 N)": [0.33, 0.41]}}, "dipole_of_the_free_adsorbate_debye": 1.21, "shift_of_the_vacuum_level_on_adsorption_eV": -0.07, "structure": {"about": "In Å, from the slab's nearest atom, with z along the outward normal.", "cell_ang": [[12.048, 0.0, 0.0], [-0.184, 12.041, 0.0], [0.0, 0.0, 32.0]], "adsorbate": ["C 1.74 -1.17 2.11", "C 2.20 -1.02 0.66", "C 2.87 0.33 0.45", "C 3.14 -2.15 0.26", "N 0.97 -1.05 -0.19", "H 1.05 -0.37 2.38", "H 1.24 -2.13 2.25", "H 2.60 -1.14 2.78", "H 3.77 0.41 1.07", "H 3.18 0.46 -0.59", "H 2.20 1.15 0.72", "H 2.66 -3.12 0.38", "H 4.05 -2.14 0.87", "H 3.44 -2.05 -0.79", "H 1.26 -1.01 -1.16", "H 0.49 -1.94 -0.06"], "nearest_atoms_of_the_slab": ["H 0.00 0.00 0.00", "O -0.71 -3.60 0.03", "O 1.80 0.07 -3.09", "O -0.77 0.78 0.08", "H -0.87 -4.14 0.80", "O 2.08 2.68 -2.04", "O -1.20 -2.67 -2.32", "Si 1.40 -1.19 -4.08", "O 2.05 -2.58 -3.51", "O 0.26 3.25 -0.31", "Si -1.66 -3.81 -1.28", "Si 1.28 1.63 -3.00", "O 6.33 -3.77 -0.76", "O -0.23 1.65 -2.40", "O 3.04 -4.92 -2.46", "O -0.21 -1.22 -4.18", "O 7.39 -1.72 0.45", "Si -0.74 2.06 -0.87", "Si 1.27 3.95 -1.37", "O 4.85 -5.85 -0.79", "Si 2.11 -4.22 -3.59", "H -2.52 0.41 0.11", "Si 7.47 -2.64 -0.85"]}}, "orbital_levels_from_the_vacuum_eV": {"about": "A thin slab's edges differ from a thick crystal's, and may be those of either face. An empty level within 1.2 eV of the vacuum is left out.", "r²SCAN+rVV10": {"clean_slab_over_the_whole_zone": {"highest_filled": -8.15, "lowest_empty": -1.94}, "free_adsorbate": {"highest_filled": -5.71}, "with_the_adsorbate_on_the_mesh": {"highest_filled": -7.15, "lowest_empty": -1.83, "shares_of_those_on_the_adsorbate": [0.66, 0.05]}}, "HSE06": {"clean_slab_over_the_whole_zone": {"highest_filled": -9.09, "lowest_empty": -1.75}, "free_adsorbate": {"highest_filled": -6.51}, "with_the_adsorbate_on_the_mesh": {"highest_filled": -7.89, "lowest_empty": -1.62, "shares_of_those_on_the_adsorbate": [0.68, 0.05]}}}, "runs_below": "They are those on the slab with its adsorbate, and any that ran out of memory. The references' had like inputs, and are left out with their warnings. The first steps were stopped after six on purpose, which the DFT code can call a failure.", "run_times": ["relaxations with a learned potential, and not DFT (117 atoms): 39 s on one shared H100.", "search for poses with the learned potential PET-MAD-S 1.6.0 and D3 (117 atoms): 1,531 s on 16 vCPUs (Intel Xeon).", "r²SCAN+rVV10 first steps from several poses in the DFT code, 3 runs (117 atoms): 185 to 340 s each on 8 vCPUs (AMD EPYC).", "r²SCAN+rVV10 relaxation, 5 runs (117 atoms): 109 to 414 s each on 8 vCPUs (AMD EPYC, Intel Xeon).", "r²SCAN+rVV10 single point, 2 runs (117 atoms): 209 to 326 s each on 8 vCPUs (AMD EPYC, Intel Xeon).", "rev-vdW-DF2 and RPBE single points, 2 runs (117 atoms): 55 to 77 s each on 8 vCPUs (AMD EPYC, Intel Xeon).", "HSE06 single point, 2 runs (117 atoms): 13 to 18 s each on one H200.", "ωB97M-V single point, 2 runs (117 atoms): 17 to 18 s each on one H200."]}